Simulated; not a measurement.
{"formula": "RbMnPuSe3", "space_group": "P2_1/m", "property": "electric field gradients and quadrupole couplings", "method": {"name": "r²SCAN+rVV10", "program": "dft", "known_error": "In our tests on 74 crystals, none a known magnet or with a U, 83 quadrupole couplings lay typically 10% from the measured ones, but small ones can be far off, and in four salts with nearly degenerate d orbitals Fe's Mössbauer splittings were mostly 1.6 to 3 times too large."}, "notes": ["The gradients are for atoms at rest. Vzz is the tensor's principal value of largest size. A coupling is the size of eQVzz/h, for the isotope's tabulated quadrupole moment Q (Stone, IAEA, INDC(NDS)-0833, 2021). A site's number counts its element's sites in the structure's order.", "Spin–orbit coupling is left out, which can move the gradients at and beside Pu. In our tests it moved some heavy elements' by next to nothing, and Bi's in Bi₂Se₃ by over half.", "The gradients are those of the magnetic state, whose order, uneven filling of the orbitals or slight distortion can give a site a gradient or an asymmetry that the structure's symmetry forbids. Where it makes a site's atoms differ, the largest is given. An NQR line leaves out the hyperfine field of that order, which would split it.", "The remaining notes are on the crystal's structure and ground state.", "A partly filled 5f shell has several states in r²SCAN, and a calculation can end in one that is up to 0.1 eV per atom above the lowest, with another gap and another ranking of the magnetic orders.", "r²SCAN puts the filled 5f levels of plutonium too high and the empty ones too low, so the real gap may be much wider than r²SCAN's.", "r²SCAN+rVV10 can choose the wrong magnetic order, or give one to a crystal that really has none."], "caution": "Some of these results are doubtful; see the notes after them.", "structure": {"cell": {"a": 9.216, "b": 4.276, "c": 9.8, "beta": 107.14}, "sites": [["Rb", "2e", 0.2063, 0.25, 0.2365], ["Mn", "2e", 0.0808, 0.25, 0.601], ["Pu", "2e", 0.6719, 0.25, 0.1436], ["Se", "2e", 0.1123, 0.25, 0.8604], ["Se", "2e", 0.5349, 0.25, 0.839], ["Se", "2e", 0.8024, 0.25, 0.4662]], "relaxed_in": "r²SCAN+rVV10", "starting_structure": "a calculated one from the Alexandria database"}, "values": {"sites": {"Rb": {"Vzz_1e21_V_per_m2": -1.91, "asymmetry": 0.23, "isotope": "87Rb", "quadrupole_coupling_size_MHz": 6.16, "highest_NQR_line_MHz": 3.11}, "Mn": {"Vzz_1e21_V_per_m2": -2.42, "asymmetry": 0.71, "Vzz_axis": "at 20° to its shortest bond (to Se)", "isotope": "55Mn", "quadrupole_coupling_size_MHz": 19.3, "highest_NQR_line_MHz": 5.36}, "Pu": {"Vzz_1e21_V_per_m2": null}, "Se1": {"Vzz_1e21_V_per_m2": 6.53, "asymmetry": 0.18}, "Se2": {"Vzz_1e21_V_per_m2": -2.18, "asymmetry": 0.14}, "Se3": {"Vzz_1e21_V_per_m2": -5.93, "asymmetry": 0.54}}}, "ground_state": {"method": "r²SCAN+rVV10", "program": "dft", "energy_above_hull_meV_per_atom": 21, "magnetic_order": "antiferromagnetic"}, "notes_on_the_results": {"notes": ["In 10²¹ V/m², Vzz comes out as −14.4 (asymmetry 0.89) at Pu. That isn't given as a value, since the f shell may be partly filled, and this calculation can't be relied on for which of its orbitals are filled.", "By Löwdin's projections, Mn's d orbitals hold 5.44 electrons, and dxy + dx²−y² − (dxz + dyz)/2 − dz² is −0.03, with z along the axis of Vzz. These counts move charge from anions to cations, so they compare only between sites with like neighbours, and to about 0.03 electron. A positive imbalance makes Vzz more positive, but uneven p orbitals, which aren't counted, often outweigh it.", "Where the asymmetry is near 1, Vzz's sign and axis say little.", "The remaining notes are on the crystal's structure and ground state.", "The ground state's moments on plutonium are the spins alone, without the orbital moments that spin–orbit coupling brings. The real moments on plutonium, and their order, may be quite different, or they may vanish.", "The ground state's band edges weren't searched for again with spin–orbit coupling, so its gap with that may be too wide."]}, "run_times": {"this_property": ["r²SCAN+rVV10 single point with electric field gradients (24 atoms, 60 k-points, spin-polarised): 6.1 min on 16 vCPUs (Intel Xeon).", "r²SCAN+rVV10 single point (24 atoms, 60 k-points, spin-polarised): 8.9 min on 16 vCPUs (Intel Xeon).", "Together these used 4.0 vCPU-hours."]}}